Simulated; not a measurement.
{"formula": "PbInBr3", "space_group": "P2_1/m", "property": "lattice thermal conductivity", "of": {"temperature_K": 600}, "method": {"name": "the phonons' Boltzmann equation with three-phonon, four-phonon and isotope scattering, and wave-like tunnelling between branches, on forces from r²SCAN+rVV10", "program": "The DFT code, phono3py 4.13 and FourPhonon 1.3, with our own scripts for the force constants", "known_error": "In our tests near 300 K, some in PBEsol, crystals that were too anharmonic for this method or had imaginary modes came out at 0.3 to 4 times the measured value."}, "notes": ["The crystal is taken as perfectly ordered, and any mixing of its elements on one kind of site, as in a solid solution, would usually lower the conductivity, and greatly if their masses differ widely.", "An element's sites are numbered in the order in which the structure lists them.", "Wavevectors q are in the reciprocal axes of the conventional cell.", "The vibrations are calculated without spin–orbit coupling, which can shift them with such heavy atoms.", "The remaining notes are on the crystal's structure and ground state.", "Without spin–orbit coupling, the gap in r²SCAN+rVV10 of a halide of Tl or Pb is typically about 10% too narrow.", "With spin–orbit coupling a gap in r²SCAN+rVV10 is usually too narrow, so it needn't be nearer the real one than the gap without."], "caution": "Some of these results are doubtful; see the notes after them.", "values": {"conductivity_W_per_m_K": null}, "structure": {"cell": {"a": 8.664, "b": 4.417, "c": 9.234, "beta": 95.36}, "sites": [["Pb", "2e", 0.1619, 0.25, 0.1583], ["In", "2e", 0.6296, 0.25, 0.3017], ["Br", "2e", 0.087, 0.25, 0.8188], ["Br", "2e", 0.3021, 0.25, 0.4586], ["Br", "2e", 0.618, 0.25, 0.8892]], "relaxed_in": "r²SCAN+rVV10", "starting_structure": "a calculated one from the Alexandria database"}, "ground_state": {"method": "r²SCAN+rVV10", "program": "dft", "energy_above_hull_meV_per_atom": 47, "magnetic_order": "none"}, "notes_on_the_results": {"notes": ["The conductivity isn't settled, since in displacements as large as thermal motion's at 600 K the cubic forces are 43.0% of the harmonic ones, and we trust force constants of the lattice at rest only up to 30%. The fitted force constants give no imaginary phonon.", "Its phonons' widths are on average 41.0% of their frequencies, counting none as over 100%, where we trust this perturbation theory only up to 8%. Without four-phonon scattering, whose calculated rates are unsure once they are so high, the mean width would be 21.1%. The solution itself came to 0.23 W/(m K), as a mean over directions. That and the figures below may be far off, and count as no values. In our tests, crystals that were too anharmonic mostly came out at 0.4 to 0.9 times their measured conductivities, but CuI at 4 times. The force constants were fitted to the forces in 142 randomly displaced supercells, with Born charges found by perturbation theory with r²SCAN.", "By direction, the solution came to 0.20 W/(m K) along a, 0.27 along b and 0.23 along c, and its principal values are 0.19, 0.25 and 0.27. The lowest lies 25° from a.", "The heat capacity is 1.17 MJ/(m³ K). In displacements as large as classical thermal motion's, the cubic forces are 43% of the harmonic ones. The strongest bonds set that figure, which says little of a loosely held atom. Over all the modes, most of which carry little heat, the phonons' widths are on average 41.0% of their frequencies, and would be 21.1% without four-phonon scattering. Four-phonon collisions make 31% of the scattering of those that carry the heat.", "Half of the heat is carried by phonons below 18 cm⁻¹, and nine tenths below 107, in a spectrum that reaches 158. Half is carried by free paths of over 1.5 nm, in modes that hold 1.2% of the heat capacity. Half is carried by phonons that are faster than 1.0 km/s, and half by those that live longer than 1.4 ps. These medians follow whichever modes still carry the heat, so more scattering can raise them.", "By frequency, in steps of 20 cm⁻¹ from zero, the shares of the heat are 56, 18, 5, 5, 5, 5 and 5%, with 2% above 140. By branch, counted from the lowest at each wavevector, the first 6 carry 23, 23, 19, 3, 2 and 1%, and the other 24 together 29%.", "These are the 8 modes with the largest shares of the heat on this mesh of 945 wavevectors, each with its number of equivalent wavevectors, its frequency, speed and lifetime, and their joint share: branch 3 at q = (0, 1/15, 0), ×2, 12 cm⁻¹, 2.3 km/s, 6.0 ps, 2.7%; branch 1 at q = (1/9, 1/15, 0), ×4, 6 cm⁻¹, 1.1 km/s, 13 ps, 2.3%; branch 3 at q = (0, 0, 1/7), ×2, 11 cm⁻¹, 2.1 km/s, 5.6 ps, 2.0%; branch 3 at q = (1/9, 0, 0), ×2, 8 cm⁻¹, 1.9 km/s, 8.3 ps, 1.9%; branch 2 at q = (0, 0, 1/7), ×2, 6 cm⁻¹, 1.2 km/s, 15 ps, 1.8%; branch 3 at q = (1/9, 1/15, 0), ×4, 16 cm⁻¹, 2.4 km/s, 2.4 ps, 1.8%; branch 3 at q = (0, 1/15, 1/7), ×4, 16 cm⁻¹, 2.1 km/s, 2.5 ps, 1.6%; branch 2 at q = (1/9, 0, 0), ×2, 7 cm⁻¹, 1.5 km/s, 11 ps, 1.5%. The modes nearest Γ also stand for the longer waves that the mesh misses, so their shares, and those of the lowest frequencies, depend on the mesh. The four-phonon rates are sampled at random, so the lifetime and share of a mode that is scattered mostly that way can be far off.", "It would be 13% higher without four-phonon scattering, the same with one isotope of each element, and the same by relaxation times, which treat every collision as resisting the flow. Tunnelling between modes gives 75% of it, or 0.18 W/(m K), which is left out of the shares of the heat above. Our own correction for the longest sound waves, which phono3py's mesh samples poorly, gives 3% of the conductivity. In grains of 100 nm, whose walls scatter every phonon, it is 0.23 W/(m K), or 100% as much. That includes 0.18 W/(m K) of tunnelling, which was calculated again with the walls' scattering added to the modes' widths. Of the heat in those grains, tunnelling aside, half is carried below 19 cm⁻¹ and nine tenths below 109, and the lowest three branches carry 63%. With tunnelling, the conductivity within such a grain is 0.20 W/(m K) along a, 0.26 along b and 0.23 along c. Tunnelling isn't calculated again for the mean values without four-phonon scattering and with one isotope of each element, but is held at 0.18 W/(m K).", "By the fitted force constants, the lowest optical mode at Γ is 25 cm⁻¹, with 48% of its kinetic energy on Pb, 29% on Br (15% on Br1) and 23% on In; and the lowest mode of the waves that double the cell, at q = (1/2, 0, 1/2), is 14 cm⁻¹, with 43% of its kinetic energy on Br (23% on Br2 and 13% on Br1), 39% on Pb and 18% on In. Under 40 cm⁻¹ the fit can be off by tens of cm⁻¹, and can hide a weak instability. A mode can be low because its atoms are heavy, so these shares needn't show which atom is held most loosely.", "At 600 K its phonons are strongly damped. Heat then also shifts their frequencies, which is left out, and can change the value by a third or more.", "A separate calculation of its harmonic spectrum, by frozen waves, found no imaginary mode at its own wavevectors.", "The remaining notes are on the crystal's structure and ground state.", "Another structure of this formula, one built by analogy with a form of PbInCl₃, in space group Cmcm, lies 21 meV per atom below the crystal."]}, "run_times": {"this_property": ["Drawing of randomly displaced supercells: 2 s on 4 vCPUs (AMD EPYC).", "r²SCAN+rVV10 single point, 4 runs: from 9 s (30 atoms, 4 k-points) to 10 s (50 atoms, 1 k-point) on 4 vCPUs (AMD EPYC), summing to 37 s.", "r²SCAN+rVV10 single point, 142 runs: from 4 s (40 atoms, 4 k-points) to 36 s (50 atoms, 2×2×2 k-mesh) on 16 vCPUs, summing to 33 min.", "r²SCAN DFPT permittivity and Born charges with their ground state (10 atoms, 48 k-points, further k-points of its own for the field's response): 21 s on 16 vCPUs (Intel Xeon).", "phono3py and FourPhonon, phonon Boltzmann transport with three-phonon scattering and randomly sampled four-phonon processes, after a fit of force constants to given forces (10 atoms, 945 three-phonon q-points): 4.0 min on 16 vCPUs (AMD EPYC).", "Together these used 9.9 vCPU-hours."]}}